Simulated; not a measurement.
{"formula": "TaW", "space_group": "Pm-3m", "property": "electron–phonon coupling and superconductivity", "method": {"name": "Harmonic phonons and their coupling to the electrons by linear response in PBEsol, with spin–orbit coupling, and then the isotropic Eliashberg equations, with an assumed μ* of 0.13, the conventional value (arXiv:cond-mat/9604124), which we take at the phonons' root mean square energy", "program": "dft", "known_error": "In our tests on 11 heavy superconductors it gave 0.4 to 3.4 times the measured transition temperatures, and typically 0.8 times."}, "notes": ["The mesh of phonons stands for a supercell 14 Å wide. The electrons' smearing of 0.4 eV, with which the phonons were calculated, can hide a weak charge-density wave. For the sums over the Fermi surface, the phonons and their coupling were interpolated onto a much denser mesh.", "A transition temperature of zero means that none was found down to 0.1 K.", "Our own script gets the gap at 0 K, which is Δ and not 2Δ, from the isotropic transition by Mitrović's fit, the coherence length from that gap, and the penetration depth from λ and the plasma energy, as means over directions for a crystal without defects.", "It's in PBEsol since we don't run r²SCAN's linear response with spin–orbit coupling."], "caution": "Some of these results are doubtful; see the notes after them.", "values": {"electron_phonon_coupling_lambda": 0.38, "lambda_by_the_element_that_moves": {"Ta": 0.19, "W": 0.19}, "three_lowest_branches_share_of_lambda_percent": 62, "most_strongly_coupled_share_of_the_zone_that_gives_half_of_lambda_percent": 30, "superconducting_temperature_K": 0.19, "superconducting_temperature_at_other_mu_star_K": {"0.10": 0.49, "0.16": 0}, "superconducting_temperature_anisotropic_K": 0.26, "superconducting_temperature_by_mcmillans_formula_K": 0.22, "superconducting_temperature_by_allen_and_dynes_formula_K": 0.23, "superconducting_gap_meV": 0.028, "london_penetration_depth_nm": 29, "coherence_length_nm": 3700, "sommerfeld_coefficient_with_phonon_enhancement_mJ_per_K2_per_mol_of_formula_units": 5.5, "states_of_both_spins_at_fermi_level_per_eV_per_atom": 0.85, "plasma_energy_eV": 8.0, "root_mean_square_fermi_speed_1e6_m_per_s": 0.69, "coupling_weighted_logarithmic_mean_phonon_energy_meV": 15, "coupling_weighted_root_mean_square_phonon_energy_meV": 17, "lambda_times_mean_square_phonon_energy_meV2": 120, "phonon_energy_below_which_half_of_lambda_lies_meV": 17, "highest_phonon_energy_meV": 25}, "structure": {"cell": {"a": 3.227}, "sites": [["Ta", "1a", 0, 0, 0], ["W", "1b", 0.5, 0.5, 0.5]], "relaxed_in": "r²SCAN", "starting_structure": "a calculated one from the Open Quantum Materials Database"}, "ground_state": {"method": "r²SCAN", "program": "dft", "energy_above_hull_meV_per_atom": 9, "magnetic_order": "none"}, "notes_on_the_results": {"notes": ["The values aren't for the structure given, but for the one to which it relaxes again in PBEsol without spin–orbit coupling, where its volume is 1.8% smaller.", "The density of states is averaged over much less than 0.1 eV, and a mean over that range differs from it.", "The anisotropic transition temperature is from equations that let the gap vary over the Fermi surface, and follow the density of states away from the Fermi level. At a quarter of that temperature, the middle 90% of the states at the Fermi level have gaps of 0.025 to 0.049 meV, a spread of 63% of their mean. With a transition under 1 K, that spread is unsure, and isn't among the values.", "With an eighth of the points on the mesh for the Fermi surface, λ comes out within 1%, and the transition within 0.1 K. The full mesh's density of states is within 3% of the converged one. The phonons' own mesh wasn't refined. At q = (0.5, 0, 0) and q = (0.5, 0.5, 0) in the reciprocal axes of the cell that is given, where a distortion would double the primitive cell, the phonons are merely interpolated, so an instability there could be missed.", "The remaining notes are on the crystal's structure and ground state.", "The crystal lies 9 meV per atom above another structure of this formula, one from OQMD in space group Imma."]}, "run_times": {"this_property": ["PBEsol single point (2 atoms, 256 k-points): 2 s on 4 vCPUs (AMD EPYC).", "PBEsol relaxation, 2 runs (2 atoms, 4 steps): 6 s (2,916 k-points) and 8 s (6,912 k-points) on 4 vCPUs (Intel Xeon 6975P-C).", "PBEsol+SOC DFPT electron–phonon coupling with its ground state, Boltzmann resistivity and Eliashberg equations (2 atoms, 1,458 k-points, 54-point q-mesh, 35,152-point fine k- and q-mesh): 10 min on 60 vCPUs (Intel Xeon).", "Together these used 10 vCPU-hours."]}}